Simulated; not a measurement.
{"fragment": "Al(CH3)Cp", "formula": "AlC6H8", "abbreviations": {"Cp": "cyclopentadienyl, C5H5"}, "face": "NiAl(100)", "about": "Part of a network of reactions for the thermal atomic layer deposition of NiAl on itself. The slab was cut from the crystal at rev-vdW-DF2's lattice (a = 2.881 Å), and is 8.6 Å thick, with its lowest 57% of atoms held and Al outermost. In rev-vdW-DF2 its surface energy is 26% above that of the lowest face that was tried, (110), at chemical potentials midway between those of the film's equilibria with its two neighbouring solids. In rev-vdW-DF2's tests of this slab with Cl, CO and an adatom, a finer k-mesh than the energies' moved an energy of adsorption by up to 0.02 eV (1.4%), a wider cell (where the site was the same) by 0.007 eV (0.4%), and more held layers by 0.03 eV (1.9%), where the percentages are of those energies' mean size.", "method": "Plane-wave PAW DFT. rev-vdW-DF2 made the structures and vibrations, from starts that learned potentials proposed, and r²SCAN+rVV10, optB88-vdW and RPBE are single points on those structures. optB88-vdW is close kin to rev-vdW-DF2, so their agreement shows little, and RPBE has no dispersion, so it binds large fragments too weakly. A star marks what is adsorbed. Each fragment is alone in its cell on a clean face, where a film that grows is crowded and rough. Energies are electronic, with no zero-point energy unless they say so. The slab is Al48Ni36, with its lowest 48 atoms held, in a cell of 1.00 nm² by 27.5 Å, with a dipole correction. Its k-mesh is 2×2 shifted for structures and 3×3 shifted for energies, which are extrapolated from a Gaussian smearing of 0.2 eV. Each energy had a search for lower electronic states. rev-vdW-DF2's also tested for a magnet, and the other methods have spin only where it found one. Free molecules and solids were relaxed in rev-vdW-DF2 too, in cells and meshes of their own, and each method has one cutoff for them and the slab. Atoms count as bonded within 1.22 times the sum of their covalent radii plus 0.1 Å, and hollows of different stacking aren't told apart. Wavenumbers are with the slab held still, so by the reduced mass the stretch of a bond to one of its atoms is too low, by up to about half where that atom is much the lighter.", "search": "The learned potential PET-MAD relaxed 112 starts, which were made by docking it at random sites. It then tried 96 changes to the lowest. Another learned potential relaxed 144 more starts. DFT relaxed 2 of the proposed structures.", "known_errors": ["Against 9 binding energies of H, O and small molecules on Ru, Rh and Ir, derived from measurements, the mean absolute error was 0.33 eV (29% of the mean size) in rev-vdW-DF2, 0.49 (43%) in r²SCAN+rVV10, 0.33 (29%) in optB88-vdW and 0.29 (25%) in RPBE. In rev-vdW-DF2, all of them were too strong. RPBE's error is mostly that of NH₃ and two alkanes, which it binds too weakly or not at all. In rev-vdW-DF2, 7 differences between them of over 0.2 eV (0.61 on average) were 25% off, and 100% had the right sign. So rev-vdW-DF2 missed our pass mark (0.2 eV and 25%, with differences under 50% off and 85% right in sign). Trends between faces are barely tested. No measured case had a halogen, a precursor or a large ligand, or was on Mo or a compound.", "In all 26 whole reactions that were checked against tabulated enthalpies (of metal halides, carbonyls and RuO₄), all four methods put the way from the gaseous precursor to the film too far uphill, by a mean 1.6 to 1.9 eV a molecule (47% to 57% of the mean size). Their spread doesn't show this error, and how it's shared among the steps is unknown.", "A random 75 early fragments were searched again, about three times as hard and from another seed. In rev-vdW-DF2 that found a state over 0.1 eV lower (3% of a mean formation energy) in 6 of them, by at most 0.8 eV. The larger ones among them had had about 50 to 65 starts on PET-MAD, where later ones have 112."], "first_starts_that_became_something_else_on_PET-MAD": {"Al(Cp)* + CH3*": 41, "Al(CH3)* + (Cp)*": 3, "Al(cyclo[CCHCHCHCH])(CH3)* + H*": 1}, "formation_energy_eV": {"reaction": "Al(solid) + 6 CH4(g) → Al(CH3)(Cp)* + 8 H2(g)", "rev-vdW-DF2": 4.3, "r²SCAN+rVV10": 5.15, "optB88-vdW": 4.05, "RPBE": 6.15, "range": "2.10 eV, 43% of their mean size (1.10 eV without RPBE)", "signs": "agree"}, "in_rev-vdW-DF2": {"bonded": "Al to 2 Al; C to 1 Al (×4)", "bonds_to_the_slab_Å": {"Al1–Al(s)": [2.78, 2.78], "C6–Al(s)": [2.03], "C8–Al(s)": [2.04], "C10–Al(s)": [2.04], "C12–Al(s)": [2.03]}, "own_bonds_Å": {"Al1–C2": 1.98, "C6–C8": 1.56, "C8–C10": 1.56, "C10–C12": 1.56, "Al1–C14": 2.02, "C6–C14": 1.54, "C12–C14": 1.54}, "bader_charge_e": -2.27, "bader_charges_e": {"Al1": 1.58, "C2": -0.71, "C6": -0.6, "C8": -0.61, "C10": -0.61, "C12": -0.6, "C14": -0.62}, "work_function_eV": {"clean": 4.22, "with_it": 4.46}, "largest_move_of_a_slab_atom_Å": 0.14, "poses_and_their_eV_above_it_on_the_structures_mesh": [["Al to 2 Al; C to 1 Al (×4)", 0.0], ["Al to 4 Al and 1 Ni; C to 1 Al (×3)", 0.61]], "structure_Å": "Al1 0.00 0.00 2.36; C2 1.02 -0.69 3.90; H3 1.38 0.14 4.53; H4 0.38 -1.32 4.53; H5 1.89 -1.28 3.59; C6 -2.95 0.53 1.97; H7 -3.35 -0.33 2.51; C8 -3.97 1.71 1.89; H9 -4.66 1.70 2.76; C10 -3.10 3.01 1.89; H11 -3.36 3.64 2.75; C12 -1.63 2.51 1.97; H13 -0.98 3.23 2.51; C14 -1.67 1.12 2.61; H15 -1.82 1.21 3.71; Al(s) 1.41 0.77 0.09; Al(s) -0.17 -1.59 0.09; Al(s) -2.59 0.00 0.05; Al(s) -4.99 1.60 0.12; Al(s) -3.39 3.99 0.12; Al(s) -0.99 2.40 0.05"}, "notes_on_the_results": {"doubts": ["It has a ring that lies on the slab, and holds its Al by only one carbon, so it's well on the way to splitting."]}, "run_times": ["a search for a fragment's poses with the learned potential PET-MAD (99 atoms): 631 s on 16 vCPUs (Intel Xeon).", "relaxations with a learned potential, and not DFT (99 atoms): 20 s on one shared H100.", "rev-vdW-DF2 relaxation of a slab, 3 runs (84 to 99 atoms): 53 to 340 s each on 16 vCPUs (AMD EPYC, Intel Xeon).", "rev-vdW-DF2 single point on a slab, with a search for lower electronic states, 3 runs (84 to 99 atoms): 37 to 501 s each on 16 vCPUs (AMD EPYC, Intel Xeon).", "r²SCAN+rVV10 single point on a slab, with a search for lower electronic states, 2 runs (84 to 99 atoms): 130 to 172 s each on 16 vCPUs (AMD EPYC).", "optB88-vdW single point on a slab, with a search for lower electronic states, 2 runs (84 to 99 atoms): 73 to 112 s each on 16 vCPUs (Intel Xeon).", "RPBE single point on a slab, with a search for lower electronic states, 2 runs (84 to 99 atoms): 37 to 44 s each on 16 vCPUs (AMD EPYC, Intel Xeon).", "rev-vdW-DF2 force constants of an adsorbate by finite differences in the DFT code, 3 runs (99 atoms): 435 to 516 s each on 16 vCPUs (AMD EPYC, Intel Xeon)."]}